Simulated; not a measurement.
{"formula": "SiSe2", "space_group": "P-4m2", "property": "orbital make-up of the electronic states", "method": {"name": "r²SCAN+rVV10, with Löwdin's projections of the states", "program": "our DFT code", "known_error": "In our tests on 61 crystals, our DFT code and VASP agreed within 0.05 eV on a centre and 1 point on a share nine times in ten, but another choice of orbitals often changes a share by 10 to 60% of itself, and typically moves a centre by 0.1 eV, or by 0.3 for an early metal's d and 0.7 for a metal's p."}, "notes": ["Our DFT code projects the states on free atoms' orbitals, made orthogonal by Löwdin's method, and our own script averages over energy, so counts and shares are approximate.", "A shell's centre is the mean energy of the middle 80% of its filled states, over all its element's atoms, and its marks are the means around their 10% and 90% points. Its count includes its share of the bonds, so a formally empty shell has one too.", "Energies are from the valence-band top, and states are counted down to −17 eV. A shell may have gaps between its marks, so its centre is a mean and needn't be a level. Weight in a distant band can pull a mark far out, and the centre too.", "The shares of the highest filled and the lowest empty state are means over any states that are degenerate with them. Those within 0.3 eV can differ, since a flatter band nearby can outweigh that state.", "These states are calculated without spin–orbit coupling, which would split Se 4p.", "The remaining notes are on the crystal's structure and ground state.", "The gap in r²SCAN+rVV10 is typically 20 to 30% too narrow, by our tests."], "caution": "Some of these results are doubtful; see the notes after them.", "structure": {"cell": {"a": 3.557, "c": 5.87}, "sites": [["Si", "1a", 0, 0, 0], ["Se", "2g", 0, 0.5, 0.2483]], "relaxed_in": "r²SCAN+rVV10", "starting_structure": "a calculated one from the Alexandria database"}, "values": {"filled_shells": {"Si 3p": {"electrons_per_atom": 2.3, "centre_eV": null, "lower_mark_eV": null, "upper_mark_eV": -3.2}, "Se 4p": {"electrons_per_atom": 4.4, "centre_eV": -3.16, "lower_mark_eV": -6.7, "upper_mark_eV": -0.8}}, "shares_within_0.3_eV_of_the_valence_band_top_percent": {"Se 4p": 97, "Si 3p": 1, "the rest": 3}, "shares_within_0.3_eV_of_the_conduction_band_bottom_percent": {"Se 4p": 37, "Si 3p": 21, "the rest": 42}, "shares_of_the_highest_filled_state_percent": {"Se 4p": 98, "the rest": 2}, "shares_of_the_lowest_empty_state_percent": {"Se 4p": 53, "the rest": 47}}, "ground_state": {"method": "r²SCAN+rVV10", "program": "our DFT code", "energy_above_hull_meV_per_atom": 62, "magnetic_order": "none"}, "notes_on_the_results": {"notes": ["Part of Si 3p lies far down, among the s bands, which pull its lower mark down to −13.8 eV, and can pull its centre too, which comes out at −6.45 eV, so neither is given as a value.", "The rest of the states lies in shells that aren't named, such as most elements' outer s, or in no orbital, as between the atoms. At the conduction-band bottom it is so large that the named shells are a poor description.", "The remaining notes are on the crystal's structure and ground state.", "The crystal's relaxation began in space group P1 with 3 atoms in the primitive cell, and ended within 0.03 Å of the higher symmetry of space group P-4m2.", "The crystal lies 62 meV per atom above another structure of this formula, one built by analogy with a form of SiS₂, in space group P2_1/c.", "Another structure of this formula, a measured one (COD 2107125) in space group Ibam, whose strongest bonds, judged by their lengths, form chains, lies 47 meV per atom below the crystal."]}, "run_times": {"this_property": ["Our DFT code, r²SCAN+rVV10 single point with density of states (3 atoms, 245 k-points, 2,560-point k-mesh for the density of states): 29 s on 4 vCPUs (Intel Xeon)."]}}